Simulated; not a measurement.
{"material": "amorphous As₃₈Se₆₂", "family": "infrared chalcogenide glasses", "design": {"base": "As", "second": "Se", "second_percent": 62, "third": null, "third_percent": 0, "fourth": null, "fourth_percent": 0}, "nominal_atomic_percent": {"As": 38.0, "Se": 62.0}, "method": "One cell of this glass, which learned potentials quenched from the melt and DFT then relaxed. One cell's values scatter about the glass's. The melts were cooled under a load, which was chosen to bring six trial glasses near their measured densities. So fast a quench leaves more disorder than a real glass has, and the composition may really crystallise or unmix. VASP then calculated the cells in r²SCAN+rVV10 at one k-point, without spin. A cell counts as relaxed if no force is over 0.15 eV/Å. A learned potential proposes how the ions follow a strain or a field, and directions in which it slides are pinned. That can leave one cell's modulus a fifth too high. The moduli are Voigt's averages, an upper bound. Neighbours are counted within 0.4 Å of the sum of their covalent radii but not across four-membered rings, and their means are over the atoms. The mean bond length averages each kind of bond's median. The formation energy is from the elements' crystals and molecules, whose runs had their own cutoff and k-meshes, with no correction. The electrons' responses are plain r²SCAN's. The spectrum is of independent electrons on a finer mesh, with the empty bands raised by HSE06's shift. Tauc's line is fitted where α is 100,000 to 400,000 per cm. The index is at 1550 nm, from that spectrum alone. The index leaves out the defects' absorption, below the Tauc gap or under 0.25 eV in r²SCAN. A nearly gapless cell's index can be a fifth from the others'.", "check_against_measurements": {"summary": "Against measurements on chalcogenide films and glasses, this method's mean error, and its root-mean-square error in a change, were: density 3% low and 4% (32 cases, and 1 with no value); Young's modulus 14% low and 20% (32 cases); index 7% high and 11% (18 cases); dielectric constant κ 4% high and 24% (8 cases, and 2 with no value); Tauc gap 22% low and 29% (27 cases). Over amorphous materials of all sorts, they were 1% high and 2% for 50 bond lengths, and 1% high and 13% for 53 coordination numbers. Between like materials the Tauc gap did no better than predicting no change. There were too few cases to judge dielectric constant κ. No formation energy or thermal conductivity was compared.", "properties": {"density": {"bar": "met", "least_change_taken_as_resolved": "10%"}, "Young's modulus": {"bar": "missed, with an error in a change of 20%, against a bar of 13% and 44% for predicting no change", "least_change_taken_as_resolved": "22%"}, "refractive index": {"bar": "missed, with an error in a change of 11%, against a bar of 3.5% and 22% for predicting no change", "least_change_taken_as_resolved": "13%"}, "mean bond length": {"bar": "missed, with an error in a change of 2.7% among films, against a bar of 2% and 22% for predicting no change", "least_change_taken_as_resolved": "4%"}, "mean coordination number": {"bar": "missed, with an error in a change of 13% (15% among films), against a bar of 10% and 69% for predicting no change", "least_change_taken_as_resolved": "17%"}}, "failed": {"Tauc gap, between like materials": "an error in a change of 29%, against a bar of 9% and 24% for predicting no change"}}, "atoms_in_the_cell": {"As": 38, "Se": 62}, "density_g_per_cm3": 4.408, "youngs_modulus_gpa": 13.688, "mean_coordination": 2.38, "mean_bond_length_angstrom": 2.424, "formation_energy_ev_per_atom": -0.028, "static_dielectric_constant": 11.386, "refractive_index": 2.896, "tauc_gap_ev": 1.432, "bulk_modulus_gpa": 11.928, "shear_modulus_gpa": 5.229, "electronic_dielectric_constant": 7.969, "hse06_gap_between_levels_at_gamma_ev": 1.543, "failures": [], "structure_from_the_learned_potential": {"cubic_cell_side_angstrom": 14.267, "positions_angstrom": {"As": [[12.878, 5.548, 13.209], [10.041, 0.05, 10.099], [4.78, 8.148, 2.998], [7.696, 11.816, 9.533], [9.57, 4.977, 0.996], [13.832, 13.217, 0.59], [3.803, 9.572, 13.954], [3.024, 5.256, 1.76], [9.919, 7.281, 8.388], [12.89, 8.065, 4.021], [6.592, 0.206, 12.326], [4.594, 0.547, 5.452], [3.298, 8.22, 5.024], [10.254, 10.109, 6.003], [1.344, 11.007, 6.764], [3.489, 5.907, 11.394], [3.776, 3.375, 8.571], [0.913, 3.246, 3.306], [9.156, 1.301, 14.11], [4.961, 11.741, 4.106], [12.701, 9.223, 0.894], [6.598, 3.148, 6.761], [8.233, 11.594, 3.097], [7.13, 8.422, 10.605], [7.06, 10.427, 14.021], [0.561, 10.184, 12.067], [8.613, 4.176, 4.108], [3.112, 13.346, 8.323], [10.011, 6.802, 12.146], [5.216, 6.607, 7.993], [8.514, 0.082, 7.939], [11.602, 3.377, 6.133], [0.374, 3.956, 8.068], [12.844, 2.759, 11.5], [10.722, 12.059, 2.993], [2.845, 13.767, 14.056], [12.276, 1.272, 3.122], [13.158, 13.095, 11.022]], "Se": [[11.322, 3.621, 13.142], [2.366, 3.993, 10.439], [0.644, 8.08, 8.517], [0.365, 8.045, 10.833], [9.001, 12.488, 11.402], [10.549, 8.58, 4.191], [9.172, 9.059, 11.796], [0.328, 8.497, 13.798], [12.567, 10.974, 12.103], [13.308, 5.247, 10.914], [12.417, 1.157, 5.498], [7.934, 8.653, 8.316], [8.357, 9.672, 1.644], [8.245, 5.964, 13.511], [9.279, 5.719, 10.122], [5.974, 10.554, 10.64], [4.982, 11.427, 0.713], [8.164, 1.965, 11.941], [11.31, 12.136, 5.313], [5.235, 3.724, 13.316], [2.087, 0.004, 10.313], [4.143, 13.823, 3.277], [3.812, 7.612, 9.724], [8.567, 2.456, 7.966], [14.023, 13.915, 2.936], [3.404, 12.935, 11.785], [7.282, 14.142, 0.409], [11.83, 0.207, 12.413], [1.301, 13.403, 6.692], [5.554, 12.713, 6.196], [3.57, 5.192, 6.984], [7.682, 5.207, 6.103], [10.186, 0.121, 2.654], [1.366, 5.594, 3.502], [2.716, 10.57, 4.69], [13.452, 1.89, 8.544], [8.198, 3.005, 1.272], [8.006, 10.536, 5.245], [11.471, 2.73, 9.512], [11.755, 13.045, 9.013], [8.375, 6.13, 2.751], [13.614, 3.281, 1.438], [6.485, 13.928, 9.21], [12.461, 7.02, 1.862], [12.907, 9.261, 7.835], [3.025, 2.843, 2.205], [0.777, 0.609, 13.581], [5.24, 8.449, 6.444], [11.004, 4.519, 4.128], [2.854, 8.414, 1.581], [4.545, 1.659, 12.48], [13.82, 10.009, 2.89], [0.58, 4.35, 13.974], [4.989, 5.751, 3.053], [11.318, 8.917, 9.531], [5.858, 8.32, 13.728], [6.568, 1.766, 4.762], [5.713, 5.026, 11.4], [1.591, 11.881, 0.796], [2.021, 2.364, 7.219], [13.558, 4.759, 6.066], [2.759, 10.952, 8.658]]}}, "structure_relaxed_by_dft": {"cubic_cell_side_angstrom": 14.288, "positions_angstrom": {"As": [[12.925, 5.524, 13.18], [10.006, 0.023, 10.081], [4.861, 8.193, 3.045], [7.592, 11.877, 9.471], [9.635, 4.965, 1.014], [13.895, 13.236, 0.381], [3.826, 9.645, 14.016], [3.057, 5.365, 1.725], [9.941, 7.221, 8.43], [12.908, 8.027, 4.0], [6.574, 0.233, 12.361], [4.649, 0.539, 5.455], [3.344, 8.211, 5.069], [10.28, 10.099, 6.023], [1.163, 10.96, 6.925], [3.482, 5.895, 11.424], [3.826, 3.372, 8.618], [0.985, 3.312, 3.292], [9.188, 1.271, 14.191], [4.897, 11.664, 4.234], [12.763, 9.282, 0.885], [6.634, 3.085, 6.774], [8.213, 11.597, 3.126], [7.13, 8.454, 10.601], [7.119, 10.461, 13.991], [0.526, 10.253, 12.034], [8.663, 4.163, 4.169], [2.934, 13.378, 8.367], [10.044, 6.89, 12.183], [5.192, 6.596, 8.065], [8.513, 0.072, 7.907], [11.718, 3.301, 6.094], [0.404, 3.85, 8.106], [12.798, 2.705, 11.481], [10.688, 12.134, 3.079], [2.92, 13.783, 14.063], [12.172, 1.265, 2.991], [13.162, 13.101, 10.946]], "Se": [[11.329, 3.6, 13.166], [2.377, 3.969, 10.473], [0.671, 8.054, 8.531], [0.323, 8.09, 10.848], [8.945, 12.466, 11.34], [10.58, 8.657, 4.135], [9.155, 9.128, 11.811], [0.356, 8.571, 13.789], [12.537, 10.988, 12.036], [13.332, 5.222, 10.891], [12.619, 1.168, 5.339], [7.979, 8.646, 8.318], [8.501, 9.76, 1.574], [8.325, 6.163, 13.667], [9.244, 5.741, 10.206], [5.905, 10.54, 10.564], [5.08, 11.487, 0.687], [8.227, 1.937, 12.016], [11.251, 12.189, 5.421], [5.286, 3.76, 13.35], [2.091, 0.088, 10.423], [4.303, 13.774, 3.295], [3.736, 7.607, 9.736], [8.673, 2.458, 7.893], [13.859, 13.856, 2.75], [3.482, 12.972, 11.74], [7.276, 14.168, 0.433], [11.866, 0.204, 12.386], [1.062, 13.349, 6.804], [5.44, 12.687, 6.329], [3.561, 5.188, 7.009], [7.618, 5.191, 6.112], [10.007, 0.145, 2.843], [1.4, 5.67, 3.497], [2.637, 10.558, 4.797], [13.423, 1.797, 8.519], [8.232, 3.016, 1.293], [8.019, 10.518, 5.248], [11.466, 2.703, 9.457], [11.737, 13.054, 8.959], [8.449, 6.098, 2.783], [13.696, 3.335, 1.417], [6.455, 14.044, 9.223], [12.443, 7.065, 1.806], [12.895, 9.14, 7.792], [3.071, 2.942, 2.114], [0.895, 0.673, 13.551], [5.287, 8.418, 6.49], [11.073, 4.486, 4.132], [2.902, 8.521, 1.681], [4.567, 1.725, 12.461], [13.916, 9.96, 2.91], [0.619, 4.324, 13.932], [5.031, 5.797, 3.043], [11.337, 8.888, 9.527], [5.86, 8.367, 13.745], [6.662, 1.695, 4.78], [5.738, 5.082, 11.456], [1.667, 11.984, 0.869], [2.119, 2.287, 7.287], [13.637, 4.753, 6.124], [2.515, 11.0, 8.85]]}}, "run_times": ["melt and quench on a learned NEP in LAMMPS, and an anneal on PET-MAD-S 1.6, 6 runs (100 atoms): 657 to 1,009 s each on 4 vCPUs (AMD EPYC, Intel Xeon).", "r²SCAN+rVV10 relaxation in VASP, 6 runs (100 atoms): 292 to 2,862 s each on 16 vCPUs (AMD EPYC, Intel Xeon).", "r²SCAN response to a field in VASP, 3 runs (100 atoms): 1,009 to 1,067 s each on 16 vCPUs (Intel Xeon).", "r²SCAN+rVV10 force constants in VASP, 3 runs (100 atoms): 443 to 638 s each on 16 vCPUs (AMD EPYC, Intel Xeon).", "r²SCAN+rVV10 elastic constants in VASP, 6 runs (100 atoms): 639 to 935 s each on 16 vCPUs (AMD EPYC, Intel Xeon).", "HSE06 levels in VASP, 4 runs (100 atoms): 150 to 204 s each on 16 vCPUs (Intel Xeon).", "r²SCAN optical spectrum in VASP, 4 runs (100 atoms): 371 to 1,327 s each on 16 vCPUs (AMD EPYC, Intel Xeon).", "r²SCAN response to a field in VASP, with no result: 55 s on 16 vCPUs (Intel Xeon)."]}